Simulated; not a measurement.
{"material": "amorphous Ta₈₈Si₁₂ oxide", "family": "amorphous high-κ oxides", "design": {"base": "Ta", "second": "Si", "second_percent": 12, "third": null, "third_percent": 0, "fourth": null, "fourth_percent": 0, "nitrogen": 0}, "nominal_atomic_percent": {"O": 70.93, "Si": 3.49, "Ta": 25.58}, "method": "One cell of this glass, which learned potentials quenched from the melt and DFT then relaxed. One cell's values scatter about the glass's. Springs kept the hot anions from pairing. So fast a quench leaves more disorder than a real glass has, and the composition may really crystallise or unmix. VASP then calculated the cells in r²SCAN+rVV10 at one k-point, without spin. A cell counts as relaxed if no force is over 0.15 eV/Å. A learned potential proposes how the ions follow a strain or a field, and directions in which it slides are pinned. That can leave one cell's modulus a fifth too high. The moduli are Voigt's averages, an upper bound. Neighbours are counted within 1.32 times the cation's usual distance to its three nearest anions, and their means are over the cations. The mean bond length averages each kind of bond's median. The formation energy is from the elements' crystals and molecules, whose runs had their own cutoff and k-meshes, with no correction. The electrons' responses are plain r²SCAN's. The spectrum is of independent electrons on a finer mesh, with the empty bands raised by HSE06's shift. Tauc's line is fitted where α is 30,000 to 200,000 per cm, and no gap is given where it ends well below the cells' lowest transitions. The index is at 633 nm, from ε∞ in a finite field, with that spectrum's dispersion.", "check_against_measurements": {"summary": "Against measurements on dense films and bulk glasses of oxides and oxynitrides, this method's mean error, and its root-mean-square error in a change, were: density 1% low and 5% (45 cases); Young's modulus 18% low and 21% (29 cases); index 1% high and 3% (34 cases); dielectric constant κ 3% low and 37% (76 cases); Tauc gap 13% low and 23% (31 cases, and 1 with no value). Over amorphous materials of all sorts, they were 1% high and 2% for 50 bond lengths, and 1% high and 13% for 53 coordination numbers. No formation energy or thermal conductivity was compared.", "properties": {"density": {"bar": "met", "least_change_taken_as_resolved": "12%"}, "Young's modulus": {"bar": "missed, with an error in a change of 21% (23% among films), against a bar of 11% and 64% for predicting no change", "least_change_taken_as_resolved": "26%"}, "refractive index": {"bar": "missed, with an error in a change of 4.1% among films, against a bar of 3.5% and 19% for predicting no change", "least_change_taken_as_resolved": "7%"}, "dielectric constant κ": {"bar": "missed, with an error in a change of 37% (45% among films), against a bar of 15% and 90% for predicting no change", "least_change_taken_as_resolved": "57%"}, "Tauc gap": {"bar": "missed, with an error in a change of 23%, against a bar of 9% and 39% for predicting no change", "least_change_taken_as_resolved": "26%"}, "mean bond length": {"bar": "missed, with an error in a change of 2.7% among films, against a bar of 2% and 22% for predicting no change", "least_change_taken_as_resolved": "4%"}, "mean coordination number": {"bar": "missed, with an error in a change of 13% (15% among films), against a bar of 10% and 69% for predicting no change", "least_change_taken_as_resolved": "17%"}}}, "atoms_in_the_cell": {"O": 73, "Si": 4, "Ta": 26}, "density_g_per_cm3": 6.774, "youngs_modulus_gpa": 96.719, "mean_coordination": 5.533, "mean_bond_length_angstrom": 1.93, "formation_energy_ev_per_atom": -3.014, "static_dielectric_constant": 15.4, "refractive_index": 2.025, "tauc_gap_ev": 4.829, "bulk_modulus_gpa": 71.593, "shear_modulus_gpa": 37.934, "electronic_dielectric_constant": 3.938, "hse06_gap_between_levels_at_gamma_ev": 4.787, "failures": [], "structure_from_the_learned_potential": {"cubic_cell_side_angstrom": 11.525, "positions_angstrom": {"O": [[7.04, 0.042, 6.251], [11.009, 10.577, 3.203], [3.945, 6.149, 7.512], [5.874, 6.281, 2.968], [2.915, 7.994, 10.868], [0.109, 11.329, 6.473], [6.83, 2.679, 4.212], [2.794, 10.33, 9.358], [1.453, 5.767, 6.72], [7.363, 0.503, 2.398], [6.358, 2.649, 11.042], [5.761, 8.825, 1.757], [11.39, 8.691, 1.61], [9.308, 10.95, 9.616], [1.965, 10.136, 2.741], [0.231, 7.586, 10.213], [11.013, 1.289, 10.191], [3.29, 7.671, 2.665], [9.59, 8.684, 11.181], [0.887, 6.021, 0.567], [7.396, 5.263, 9.864], [9.043, 3.509, 10.214], [9.813, 5.608, 8.765], [2.519, 2.16, 3.523], [8.735, 9.217, 2.375], [5.627, 3.798, 8.361], [8.555, 6.893, 6.892], [5.761, 5.144, 5.672], [2.928, 3.638, 7.865], [0.574, 8.29, 4.161], [1.527, 3.444, 1.464], [2.238, 7.808, 8.285], [3.522, 2.676, 11.002], [3.94, 9.778, 4.551], [1.42, 0.745, 0.764], [1.186, 4.073, 4.704], [8.321, 4.885, 5.134], [7.775, 10.479, 0.229], [4.569, 10.687, 7.151], [4.813, 8.708, 9.113], [1.256, 1.345, 8.406], [5.196, 0.64, 4.567], [7.991, 4.913, 2.707], [9.057, 0.912, 4.771], [10.223, 6.817, 2.35], [4.787, 1.625, 1.984], [8.686, 9.655, 7.366], [9.716, 9.654, 5.032], [6.845, 10.314, 4.016], [9.616, 5.892, 11.402], [4.019, 1.154, 8.879], [8.154, 3.811, 7.611], [10.719, 5.853, 5.304], [1.259, 3.358, 10.463], [5.312, 6.892, 11.327], [10.403, 10.996, 0.56], [6.423, 8.726, 5.965], [10.869, 2.264, 1.688], [6.563, 10.61, 8.976], [10.705, 4.198, 3.216], [4.889, 3.963, 3.292], [1.279, 9.805, 11.409], [4.241, 2.971, 5.693], [2.753, 7.74, 5.621], [8.958, 7.474, 4.332], [10.958, 3.991, 6.817], [7.386, 1.54, 8.772], [3.116, 5.413, 10.122], [0.146, 10.047, 8.829], [0.093, 1.432, 4.146], [4.9, 11.439, 11.003], [9.628, 0.865, 7.554], [3.634, 5.512, 1.272]], "Si": [[9.278, 10.291, 11.12], [2.561, 6.908, 6.977], [0.412, 4.887, 5.859], [9.003, 5.165, 10.104]], "Ta": [[10.681, 11.489, 4.915], [11.133, 0.304, 8.498], [4.295, 2.274, 3.872], [7.189, 10.074, 2.006], [9.52, 5.543, 3.64], [2.461, 8.714, 3.929], [6.561, 4.646, 3.992], [4.128, 7.117, 9.882], [8.303, 8.462, 6.0], [4.587, 4.339, 6.977], [1.471, 8.986, 9.67], [7.254, 0.828, 4.252], [4.923, 1.648, 0.145], [2.638, 2.372, 9.137], [0.315, 2.095, 0.141], [10.807, 7.312, 0.259], [4.835, 7.045, 1.687], [10.367, 8.603, 3.387], [5.414, 10.334, 5.546], [7.279, 3.29, 9.416], [7.969, 11.382, 8.033], [2.235, 4.848, 0.203], [0.605, 10.573, 1.399], [9.322, 5.041, 6.99], [0.665, 2.946, 3.184], [4.628, 10.699, 9.108]]}}, "structure_relaxed_by_dft": {"cubic_cell_side_angstrom": 11.363, "positions_angstrom": {"O": [[7.022, 0.006, 6.093], [10.576, 10.489, 3.277], [3.967, 6.099, 7.554], [5.69, 6.353, 2.892], [3.106, 7.929, 10.961], [0.369, 10.847, 6.363], [6.542, 2.697, 4.007], [2.851, 10.22, 9.245], [1.491, 5.652, 6.695], [7.307, 0.566, 2.224], [6.277, 2.553, 10.861], [5.54, 8.788, 1.517], [11.072, 8.738, 1.655], [9.305, 10.829, 9.292], [1.793, 10.203, 2.98], [0.336, 7.554, 10.214], [10.748, 1.477, 9.636], [3.124, 7.713, 2.692], [9.516, 8.665, 10.95], [0.748, 5.942, 0.648], [7.284, 5.182, 9.531], [8.939, 3.516, 10.193], [9.764, 5.494, 8.593], [2.499, 2.054, 3.347], [8.445, 9.027, 2.299], [5.636, 3.578, 8.143], [8.259, 6.595, 6.798], [5.65, 5.15, 5.581], [2.951, 3.574, 7.891], [0.42, 8.213, 4.196], [1.076, 3.343, 1.303], [2.312, 7.691, 8.416], [3.422, 3.016, 11.003], [3.706, 9.783, 4.689], [1.759, 1.029, 10.869], [1.25, 4.032, 4.55], [8.207, 4.688, 4.989], [7.748, 10.439, 0.106], [4.608, 10.763, 7.205], [4.872, 8.574, 9.091], [1.418, 1.222, 8.141], [5.086, 0.719, 4.569], [7.813, 4.916, 2.558], [8.895, 1.057, 4.558], [10.112, 6.699, 2.359], [4.703, 1.658, 1.866], [8.493, 9.273, 7.397], [9.373, 9.498, 5.058], [6.561, 10.253, 3.819], [9.334, 5.956, 11.217], [4.121, 1.269, 9.303], [8.146, 3.578, 7.464], [10.603, 5.679, 5.175], [1.07, 3.413, 10.177], [5.273, 6.555, 11.153], [10.369, 11.104, 0.309], [6.183, 8.609, 5.861], [0.269, 1.18, 1.822], [6.601, 10.417, 8.923], [10.407, 3.796, 3.066], [4.695, 4.058, 3.17], [1.455, 9.871, 0.226], [4.061, 3.013, 5.551], [2.672, 7.673, 5.697], [8.724, 7.27, 4.291], [10.91, 3.82, 6.697], [7.556, 1.441, 8.646], [2.888, 5.451, 10.002], [0.304, 9.942, 8.969], [0.075, 1.429, 4.428], [4.965, 11.127, 11.061], [9.637, 0.507, 6.965], [3.416, 5.473, 1.335]], "Si": [[9.239, 10.255, 10.828], [2.536, 6.839, 7.059], [0.494, 4.77, 5.772], [8.869, 5.152, 9.91]], "Ta": [[10.426, 11.323, 5.108], [11.146, 0.183, 8.226], [4.284, 2.302, 3.733], [6.988, 10.01, 1.81], [9.388, 5.306, 3.521], [2.302, 8.651, 4.041], [6.361, 4.712, 3.86], [4.117, 6.944, 9.71], [8.032, 8.205, 5.962], [4.508, 4.257, 6.896], [1.642, 8.93, 9.945], [7.136, 0.856, 4.075], [4.743, 1.654, 11.362], [2.509, 2.34, 9.188], [0.265, 1.922, 11.247], [10.61, 7.254, 0.343], [4.612, 7.05, 1.57], [10.036, 8.496, 3.409], [5.268, 10.296, 5.533], [7.246, 3.173, 9.274], [7.917, 11.112, 7.837], [2.101, 4.748, 0.223], [0.462, 10.578, 1.673], [9.238, 4.86, 6.841], [0.692, 2.725, 3.206], [4.697, 10.526, 9.179]]}}, "run_times": ["melt and quench on the learned potential PET-MAD-S 1.6, 3 runs (100 atoms): 4,510 to 5,282 s each on 4 vCPUs (AMD EPYC, Intel Xeon).", "r²SCAN+rVV10 relaxation in VASP, 6 runs (100 to 103 atoms): 357 to 2,614 s each on 16 vCPUs (AMD EPYC, Intel Xeon).", "r²SCAN response to a field in VASP, 4 runs (100 to 103 atoms): 1,114 to 2,013 s each on 16 vCPUs (AMD EPYC, Intel Xeon).", "r²SCAN response to a field in VASP (again, by damped steps, as the Born charges had missed their sum rule), 2 runs (100 atoms): 4,191 to 5,110 s each on 16 vCPUs (AMD EPYC).", "r²SCAN+rVV10 force constants in VASP, 4 runs (100 to 103 atoms): 669 to 755 s each on 16 vCPUs (AMD EPYC).", "r²SCAN+rVV10 elastic constants in VASP, 6 runs (100 to 103 atoms): 776 to 1,667 s each on 16 vCPUs (AMD EPYC, Intel Xeon).", "HSE06 levels in VASP, 4 runs (100 to 103 atoms): 207 to 348 s each on 16 vCPUs (AMD EPYC, Intel Xeon).", "r²SCAN optical spectrum in VASP, 4 runs (100 to 103 atoms): 574 to 977 s each on 16 vCPUs (AMD EPYC, Intel Xeon).", "melt and quench on the learned potential PET-MAD-S 1.6 (with VASP's single points, to correct its pressure), 3 runs (103 atoms): 5,629 to 8,581 s each on 4 vCPUs (AMD EPYC)."]}